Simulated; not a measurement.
{"formula": "KTlO", "space_group": "C2/m", "property": "orbital make-up of the electronic states", "method": {"name": "r²SCAN, with Löwdin's projections of the states", "program": "our DFT code", "known_error": "In our tests on 61 crystals, our DFT code and VASP agreed within 0.05 eV on a centre and 1 point on a share nine times in ten, but another choice of orbitals often changes a share by 10 to 60% of itself, and typically moves a centre by 0.1 eV, or by 0.3 for an early metal's d and 0.7 for a metal's p."}, "notes": ["Our DFT code projects the states on free atoms' orbitals, made orthogonal by Löwdin's method, and our own script averages over energy, so counts and shares are approximate.", "A shell's centre is the mean energy of the middle 80% of its filled states, over all its element's atoms, and its marks are the means around their 10% and 90% points. Its count includes its share of the bonds, so a formally empty shell has one too.", "What a shell has below the lowest energy that is counted, as in the 2s bands of N, O and F, is left out, so its count can be short.", "Energies are from the valence-band top, and states are counted down to −12 eV, or −17 for K 3p and Tl 6s. A shell may have gaps between its marks, so its centre is a mean and needn't be a level. Weight in a distant band can pull a mark far out, and the centre too.", "The shares of the highest filled and the lowest empty state are means over any states that are degenerate with them. Those within 0.3 eV can differ, since a flatter band nearby can outweigh that state.", "The rest of the states lies in shells that aren't named, such as most elements' outer s, or in no orbital, as between the atoms. Most metals' empty p shells aren't projected on, so their neighbours' counts and shares take in part of that weight.", "These states are calculated without spin–orbit coupling, which would split Tl 6p.", "The remaining notes are on the crystal's structure and ground state.", "The gap in r²SCAN is typically 20 to 30% too narrow, by our tests."], "structure": {"cell": {"a": 12.985, "b": 3.622, "c": 6.254, "beta": 106.86}, "sites": [["K", "4i", 0.1299, 0, 0.3473], ["Tl", "4i", 0.3621, 0, 0.1519], ["O", "4i", 0.2503, 0, 0.7837]], "relaxed_in": "r²SCAN", "starting_structure": "a measured one from the Crystallography Open Database"}, "values": {"filled_shells": {"K 3p": {"electrons_per_atom": 5.9, "centre_eV": -13.71, "lower_mark_eV": -13.9, "upper_mark_eV": -13.6}, "Tl 6s": {"electrons_per_atom": 1.5, "centre_eV": -4.52, "lower_mark_eV": -5.5, "upper_mark_eV": -0.6}, "Tl 6p": {"electrons_per_atom": 1.0, "centre_eV": -1.79, "lower_mark_eV": -4.2, "upper_mark_eV": -0.4}, "O 2p": {"electrons_per_atom": 5.0, "centre_eV": -1.89, "lower_mark_eV": -4.5, "upper_mark_eV": -0.7}}, "shares_within_0.3_eV_of_the_valence_band_top_percent": {"O 2p": 54, "Tl 6s": 24, "Tl 6p": 19, "the rest": 3}, "shares_within_0.3_eV_of_the_conduction_band_bottom_percent": {"Tl 6p": 62, "O 2p": 6, "Tl 6s": 2, "the rest": 30}, "shares_of_the_highest_filled_state_percent": {"O 2p": 53, "Tl 6s": 28, "Tl 6p": 17, "the rest": 2}, "shares_of_the_lowest_empty_state_percent": {"Tl 6p": 62, "O 2p": 4, "Tl 6s": 1, "the rest": 33}}, "ground_state": {"method": "r²SCAN", "program": "our DFT code", "energy_above_hull_meV_per_atom": 0, "magnetic_order": "none"}, "notes_on_the_results": {"notes": ["The highest energy at which K 3p holds most of the states is −13.52 eV, and the next band begins 2.70 eV above that."]}, "run_times": {"this_property": ["Our DFT code, r²SCAN single point with density of states (6 atoms, 245 k-points, 2,560-point k-mesh for the density of states): 17 s on 16 vCPUs (AMD EPYC)."]}}